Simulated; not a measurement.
{"formula": "Zr2FePdSb2", "space_group": "I-42d", "property": "electric field gradients and quadrupole couplings", "method": {"name": "r²SCAN", "program": "dft", "known_error": "In our tests on 74 crystals, 83 quadrupole couplings of various elements lay typically 10% from the measured ones, and within 25% four times in five, though small ones can be far off."}, "notes": ["The gradients are for atoms at rest. Vzz is the tensor's principal value of largest size. A coupling is the size of eQVzz/h, for the isotope's tabulated quadrupole moment Q (Stone, IAEA, INDC(NDS)-0833, 2021).", "Spin–orbit coupling is left out, which can move the gradients at and beside Sb. In our tests it moved some heavy elements' by next to nothing, and Bi's in Bi₂Se₃ by over half."], "caution": "Some of these results are doubtful; see the notes after them.", "structure": {"cell": {"a": 6.241, "c": 12.358}, "sites": [["Zr", "8d", 0.2376, 0.25, 0.125], ["Fe", "4a", 0, 0, 0], ["Pd", "4b", 0, 0, 0.5], ["Sb", "8d", 0.7644, 0.25, 0.125]], "relaxed_in": "r²SCAN", "starting_structure": "a calculated one from the Open Quantum Materials Database"}, "values": {"sites": {"Zr": {"Vzz_1e21_V_per_m2": -2.42, "asymmetry": 0.81, "isotope": "91Zr", "quadrupole_coupling_size_MHz": 10.3, "highest_NQR_line_MHz": 2.81}, "Fe": {"Vzz_1e21_V_per_m2": 0.44, "asymmetry": 0.0}, "Pd": {"Vzz_1e21_V_per_m2": null}, "Sb": {"Vzz_1e21_V_per_m2": -3.5, "asymmetry": 0.84, "Vzz_axis": "at 34° to its shortest bond (to Fe)", "isotope": "121Sb", "quadrupole_coupling_size_MHz": 45.9, "highest_NQR_line_MHz": 12.5}}}, "ground_state": {"method": "r²SCAN", "program": "dft", "energy_above_hull_meV_per_atom": 0, "magnetic_order": "none"}, "notes_on_the_results": {"notes": ["In 10²¹ V/m², Vzz comes out as −0.35 (asymmetry 0.00) at Pd. That isn't given as a value, since it's what is left of large parts that cancel, on which our codes have disagreed.", "By Löwdin's projections, Sb's p orbital along the axis of Vzz holds 1.25 electrons, and the two across it 1.25 each on average. These counts move charge from anions to cations, so they compare only between sites with like neighbours, and to about 0.03 electron. In our tests an imbalance of under 0.2 electron followed the gradient poorly.", "Where the asymmetry is near 1, Vzz's sign and axis say little.", "The remaining notes are on the crystal's structure and ground state.", "Without spin–orbit coupling, a narrow gap in r²SCAN of a compound of Sb, Te, Hg or Tl can be too wide as well as too narrow."]}, "run_times": {"this_property": ["r²SCAN single point with electric field gradients (12 atoms, 147 k-points): 21 s on 4 vCPUs (AMD EPYC).", "r²SCAN single point (12 atoms, 147 k-points): 32 s on 4 vCPUs (AMD EPYC).", "Together these used 3.5 vCPU-minutes."]}}